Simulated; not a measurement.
{"formula": "Rb3AgCr2O8", "space_group": "P-3m1", "property": "effective masses", "method": {"name": "r²SCAN without spin–orbit coupling or phonons, as the bare bands' conductivity masses, averaged over each edge's carriers at 300 K", "program": "The DFT code and BoltzTraP2 26.3.1"}, "notes": ["A carrier's mass is the harmonic mean over directions.", "The distance to the next band is the least at one k-point, among the states within 0.1 eV of the edge.", "Values are capped at 50 mₑ. A heavier mass is only rough, and the interpolation's noise can make it far too light.", "The remaining notes are on the crystal's structure and ground state.", "In a chromate or an alkali metal's vanadate, the gap in r²SCAN can be too wide, as four were by 15 to 23% in our tests."], "caution": "Some of these results are doubtful; see the notes after them.", "structure": {"cell": {"a": 5.943, "c": 7.781}, "sites": [["Rb", "1a", 0, 0, 0], ["Rb", "2d", "1/3", "2/3", 0.3362], ["Ag", "1b", 0, 0, 0.5], ["Cr", "2d", "1/3", "2/3", 0.7711], ["O", "2d", "1/3", "2/3", 0.9793], ["O", "6i", 0.1826, 0.8174, 0.697]], "relaxed_in": "r²SCAN", "starting_structure": "a calculated one from the Alexandria database"}, "values": {"electron_mass_mₑ": 9.6, "electron_masses_by_direction_mₑ": {"in the ab plane": 7.8, "along c": 17}, "electron_density_of_states_mass_mₑ": 17, "effective_density_of_conduction_states_at_300_K_per_cm3": 1.7e+21, "conduction_bottom_at": "M", "distance_to_the_next_conduction_band_eV": 0.02, "hole_mass_mₑ": 20, "hole_masses_by_direction_mₑ": {"in the ab plane": 14, "along c": "over 50"}, "hole_density_of_states_mass_mₑ": 23, "effective_density_of_valence_states_at_300_K_per_cm3": 2.8e+21, "valence_top_at": "Γ", "distance_to_the_next_valence_band_eV": 0.0}, "ground_state": {"method": "r²SCAN", "program": "dft", "energy_above_hull_meV_per_atom": 0, "magnetic_order": "none"}, "notes_on_the_results": {"notes": ["Holes, whose edge lies at Γ: 13.6 mₑ in the ab plane and 250 along c, with a harmonic mean of 19.9. Their density-of-states mass, with all bands and valleys, is 22.9 mₑ. Two bands meet at the edge, to within 5 meV.", "With spin–orbit coupling the valence top is at A, so the holes' masses may differ from these."], "on_the_method": {"known_error": "We have no test on bands as narrow as its electrons' and holes', whose masses depend strongly on the functional, and whose real carriers often hop as small polarons."}}, "run_times": {"this_property": ["r²SCAN single point with band energies, 3 runs (14 atoms, 36 k-points): from 5 s (bands at 1 k-point) to 13 s (bands at 38 k-points) on 4 vCPUs (Intel Xeon), summing to 24 s.", "r²SCAN single point with band energies, 3 runs (14 atoms, 36 k-points): from 18 s (bands at 220 k-points) to 35 s (bands at 320 k-points) on 16 vCPUs (Intel Xeon), summing to 85 s.", "BoltzTraP2, band interpolation and Boltzmann transport (14 atoms, 6 bands, 222 irreducible k-points): 6 s on 4 vCPUs (AMD EPYC).", "Together these used 25 vCPU-minutes."]}}